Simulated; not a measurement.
{"series": "adsorption of a growth species, as the reaction changes (crystal: Si; face: (001)-2×1; cover: none; top layers: with its top layer of As)", "what_changes": "the reaction", "about": "These values are gathered from the members' own records, and the series may have further members that aren't given here. A pair of members is compared in the methods that have both. The methods disagree on it if two put it in opposite orders, each by more than any stated margin, and it's otherwise too close to tell if one is within that margin. Signs are counted likewise. A percentage is null where the mean size is within the margin. Agreement between methods doesn't show that they're right.", "quantities": [{"quantity": "the adsorption energy, in eV", "methods_and_checks": ["Plane-wave PAW DFT on slabs in the DFT code, with no zero-point terms. A learned potential proposed the structures, r²SCAN+rVV10 converged them, and any other method is a single point on those. This sort of step hasn't been checked against measurements. Where 17 of our saddles' energies from the gas were set against experiments, mostly for small molecules on silicon and metals, r²SCAN+rVV10 was off by 0.38 eV on average (70% of their mean size), and too low in 16. On the same structures the error was 0.30 eV (55%) in rev-vdW-DF2, 0.28 eV (51%) in RPBE. RPBE has no dispersion term, so can put a state that dispersion binds, as it does a large adsorbed molecule, far too high. The methods' agreement is therefore also counted without it."], "members": [{"member": "As₂(g) → As₂*", "note": "Its own record lists a doubt. It opens a bond of the surface's as it binds.", "r²SCAN+rVV10": -2.21, "HSE06-D3(BJ)": -2.58, "rev-vdW-DF2": -1.99, "RPBE": -1.2, "ωB97M-V": -2.02}, {"member": "As₄(g) → As₄*", "r²SCAN+rVV10": -0.54, "HSE06-D3(BJ)": -0.91, "rev-vdW-DF2": -0.53, "RPBE": 0.29, "ωB97M-V": -0.64}, {"member": "GaCl(g) → GaCl*", "note": "Its own record lists a doubt. It opens a bond of the surface's as it binds.", "r²SCAN+rVV10": -1.44, "HSE06-D3(BJ)": -1.51, "rev-vdW-DF2": -0.99, "RPBE": -0.45, "ωB97M-V": -1.28}, {"member": "InCH₃(g) → InCH₃*", "note": "Its own record lists a doubt. It opens a bond of the surface's as it binds.", "r²SCAN+rVV10": -1.99, "HSE06-D3(BJ)": -2.07, "rev-vdW-DF2": -1.58, "RPBE": -0.98, "ωB97M-V": -1.95}, {"member": "P₂(g) → P₂*", "note": "Its own record lists a doubt. It opens a bond of the surface's as it binds.", "r²SCAN+rVV10": -1.63, "HSE06-D3(BJ)": -1.95, "rev-vdW-DF2": -1.47, "RPBE": -0.75, "ωB97M-V": -1.31}, {"member": "Sb₂(g) → Sb₂*", "note": "Its own record lists a doubt. It opens a bond of the surface's as it binds.", "r²SCAN+rVV10": -3.03, "HSE06-D3(BJ)": -3.51, "rev-vdW-DF2": -2.69, "RPBE": -1.79, "ωB97M-V": -3.09}], "agreement": {"margin": 0.03, "all methods but RPBE": {"on_each_member's_sign": {"agree": 6, "disagree": 0}, "on_each_pair's_order": {"agree": 14, "disagree": 0, "too_close_to_tell": 1}}, "all methods": {"on_each_member's_sign": {"agree": 5, "disagree": 1}, "on_each_pair's_order": {"agree": 14, "disagree": 0, "too_close_to_tell": 1}}, "HSE06-D3(BJ) against r²SCAN+rVV10": {"on_each_member's_sign": {"agree": 6, "disagree": 0}, "on_each_pair's_order": {"agree": 15, "disagree": 0}, "mean_difference": -0.282, "mean_absolute_difference_as_percent_of_the_mean_size": 15.6, "mean_absolute_difference_in_changes_between_members_as_percent_of_their_mean_size": 19.6}, "rev-vdW-DF2 against r²SCAN+rVV10": {"on_each_member's_sign": {"agree": 6, "disagree": 0}, "on_each_pair's_order": {"agree": 15, "disagree": 0}, "mean_difference": 0.265, "mean_absolute_difference_as_percent_of_the_mean_size": 14.7, "mean_absolute_difference_in_changes_between_members_as_percent_of_their_mean_size": 20.3}, "ωB97M-V against r²SCAN+rVV10": {"on_each_member's_sign": {"agree": 6, "disagree": 0}, "on_each_pair's_order": {"agree": 14, "disagree": 0, "too_close_to_tell": 1}, "mean_difference": 0.0917, "mean_absolute_difference_as_percent_of_the_mean_size": 8.0, "mean_absolute_difference_in_changes_between_members_as_percent_of_their_mean_size": 19.6}, "RPBE against r²SCAN+rVV10": {"on_each_member's_sign": {"agree": 5, "disagree": 1}, "on_each_pair's_order": {"agree": 15, "disagree": 0}, "mean_difference": 0.993, "mean_absolute_difference_as_percent_of_the_mean_size": 55.0, "mean_absolute_difference_in_changes_between_members_as_percent_of_their_mean_size": 16.3}}}]}